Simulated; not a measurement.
{"formula": "CaMnCoAs2", "space_group": "Cm", "property": "electric field gradients and quadrupole couplings", "method": {"name": "r²SCAN", "program": "dft", "known_error": "In our tests on 74 crystals, none a known magnet or with a U, 83 quadrupole couplings lay typically 10% from the measured ones, but small ones can be far off, and in four salts with nearly degenerate d orbitals Fe's Mössbauer splittings were mostly 1.6 to 3 times too large."}, "notes": ["The gradients are for atoms at rest. Vzz is the tensor's principal value of largest size. A coupling is the size of eQVzz/h, for the isotope's tabulated quadrupole moment Q (Stone, IAEA, INDC(NDS)-0833, 2021). A site's number counts its element's sites in the structure's order.", "The gradients are those of the magnetic state, whose order, uneven filling of the orbitals or slight distortion can give a site a gradient or an asymmetry that the structure's symmetry forbids. Where it makes a site's atoms differ, the largest is given. An NQR line leaves out the hyperfine field of that order, which would split it.", "The remaining notes are on the crystal's structure and ground state.", "r²SCAN puts the magnetic metals Cr, Fe and Co too low in energy beside many of their compounds, so one that has been made can seem unstable, most of all where that element is among its competing phases.", "r²SCAN can give a metal moments that are too large, or that the real one lacks, and can choose the wrong order."], "caution": "Some of these results are doubtful; see the notes after them.", "values": {"sites": {"Ca": {"Vzz_1e21_V_per_m2": 1.9, "asymmetry": 0.68, "isotope": "43Ca", "quadrupole_coupling_size_MHz": 1.87, "highest_NQR_line_MHz": 0.382}, "Mn": {"Vzz_1e21_V_per_m2": -1.47, "asymmetry": 0.91, "isotope": "55Mn", "quadrupole_coupling_size_MHz": 11.7, "highest_NQR_line_MHz": 3.15}, "Co": {"Vzz_1e21_V_per_m2": 2.08, "asymmetry": 0.47, "isotope": "59Co", "quadrupole_coupling_size_MHz": 21.1, "highest_NQR_line_MHz": 4.43}, "As1": {"Vzz_1e21_V_per_m2": 2.83, "asymmetry": 0.21, "Vzz_axis": "along b", "isotope": "75As", "quadrupole_coupling_size_MHz": 21.3, "highest_NQR_line_MHz": 10.7}, "As2": {"Vzz_1e21_V_per_m2": 9.33, "asymmetry": 0.05, "Vzz_axis": "at 31° to its shortest bond (to Co)", "isotope": "75As", "quadrupole_coupling_size_MHz": 70.1, "highest_NQR_line_MHz": 35.1}}}, "structure": {"cell": {"a": 13.043, "b": 3.945, "c": 3.905, "beta": 91.89}, "sites": [["Ca", "2a", 0, 0, 0], ["Mn", "2a", 0.2843, 0, 0.9746], ["Co", "2a", 0.7861, 0, 0.5021], ["As", "2a", 0.4052, 0, 0.4834], ["As", "2a", 0.6736, 0, 0.9953]], "relaxed_in": "r²SCAN", "starting_structure": "a calculated one from the Alexandria database"}, "ground_state": {"method": "r²SCAN", "program": "dft", "energy_above_hull_meV_per_atom": 85, "magnetic_order": "antiferromagnetic"}, "notes_on_the_results": {"notes": ["By Löwdin's projections, As1's p orbital along the axis of Vzz holds 1.39 electrons, and the two across it 1.42 each on average; As2's p orbital along the axis of Vzz holds 1.30 electrons, and the two across it 1.42 each on average. These counts move charge from anions to cations, so they compare only between sites with like neighbours, and to about 0.03 electron. In our tests an imbalance of under 0.2 electron followed the gradient poorly.", "At Ca, Mn and Co, a coarser mesh of k-points may change the gradient by up to a quarter, or by 0.04 × 10²¹ V/m² where it is small.", "Where the asymmetry is near 1, Vzz's sign and axis say little.", "The remaining notes are on the crystal's structure and ground state.", "The crystal's relaxation began in space group I-4m2 with 5 atoms in the primitive cell, and didn't keep that symmetry."]}, "run_times": {"this_property": ["r²SCAN single point with electric field gradients, 2 runs (10 atoms, spin-polarised): 3.1 min (1,000 k-points) and 6.2 min (2,304 k-points) on 16 vCPUs (AMD EPYC).", "r²SCAN single point (10 atoms, 525 k-points, spin-polarised): 2.4 min on 16 vCPUs (AMD EPYC).", "Together these used 3.1 vCPU-hours."]}}